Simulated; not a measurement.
{"formula": "MnFe3(PO4)4", "space_group": "Pm", "property": "band gap and magnetic moments under pressure", "method": {"name": "r²SCAN+U (U = 1.7 eV on Mn and 2.5 eV on Fe), from cells of slightly less and more volume with the shape and atoms relaxed, at 0 K", "program": "dft", "known_error": "In our tests of r²SCAN on nine mostly stiff crystals without moments, the gap's dE/d ln V was on average 1.0 eV from the measured one and its dE/dP 7 meV per GPa, though a soft crystal's error per GPa can be many times that, and those tests say nothing of a magnet's slopes."}, "notes": ["The remaining notes are on the crystal's structure and ground state.", "In our tests on oxides, the gap in r²SCAN with a U missed measured ones by 0.5 eV on average, and was about as often too wide as too narrow.", "r²SCAN+U can choose the wrong magnetic order, or give one to a crystal that really has none."], "caution": "Some of these results are doubtful; see the notes after them.", "structure": {"cell": {"a": 4.802, "b": 5.84, "c": 9.797, "beta": 90.54}, "sites": [["Mn", "1a", 0.0197, 0, 0.0001], ["Fe", "1a", 0.3985, 0, 0.5072], ["Fe", "1b", 0.5016, 0.5, 0.0589], ["Fe", "1b", 0.8994, 0.5, 0.556], ["P", "1a", 0.5484, 0, 0.1845], ["P", "1a", 0.8505, 0, 0.6887], ["P", "1b", 0.0483, 0.5, 0.8755], ["P", "1b", 0.3426, 0.5, 0.3757], ["O", "1a", 0.1609, 0, 0.6647], ["O", "1a", 0.232, 0, 0.1595], ["O", "1a", 0.5978, 0, 0.3378], ["O", "1a", 0.7916, 0, 0.8415], ["O", "1b", 0.1087, 0.5, 0.724], ["O", "1b", 0.2793, 0.5, 0.2243], ["O", "1b", 0.6541, 0.5, 0.4012], ["O", "1b", 0.7388, 0.5, 0.9005], ["O", "2c", 0.1999, 0.2968, 0.9492], ["O", "2c", 0.1974, 0.2956, 0.4509], ["O", "2c", 0.6911, 0.2066, 0.1139], ["O", "2c", 0.7007, 0.2039, 0.6148]], "relaxed_in": "r²SCAN+U (U = 1.7 eV on Mn and 2.5 eV on Fe)", "starting_structure": "a calculated one from the Materials Project"}, "values": {"gap_slope_with_pressure_meV_per_GPa": -12.3, "gap_slope_with_log_volume_eV": 0.74, "least_direct_gap_slope_with_log_volume_eV": 0.74, "log_moment_slope_with_log_volume": 0.06, "hydrostatic_bulk_modulus_GPa": 59.8}, "ground_state": {"method": "r²SCAN+U", "program": "dft", "energy_above_hull_meV_per_atom": 7, "band_gap_eV": 1.52, "magnetic_order": "antiferromagnetic"}, "notes_on_the_results": {"notes": ["With 2% less and more volume (steps of 0.02 in ln V), and the shape and atoms relaxed, in the same magnetic order, the pressure changes by +1.23 and −1.16 GPa, which is a bulk modulus of 59.8 GPa. Each 1% of volume changes a by 0.36%, b by 0.36% and c by 0.28%, and the angles too.", "The r²SCAN+U gap changes by −15 meV when squeezed and by +14 meV when stretched, so dE/d ln V is 0.74 eV and dE/dP is −12.3 meV per GPa.", "The gap stays direct, so the least direct gap has nearly the same slope.", "The integral of the spin density's size, which is 0.77 μB per atom, changes by −0.12% when squeezed and by +0.13% when stretched, so d ln m/d ln V is 0.06.", "A slope of under 1 eV in the volume is within the method's error, so even its sign is unsure."]}, "run_times": {"this_property": ["r²SCAN+U relaxation in a fixed cell, 7 runs (48 atoms, 84 k-points, spin-polarised): from 63 s (4 steps) to 5.1 min (6 steps) on 16 vCPUs, summing to 23 min.", "r²SCAN+U single point with band energies, 3 runs (48 atoms, 84 k-points, bands at 37 k-points, spin-polarised): 96 s to 1.8 min each on 16 vCPUs (Intel Xeon), summing to 5.0 min.", "Together these used 7.5 vCPU-hours."]}}